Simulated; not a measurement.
{"reaction": "Y(NiPr2)3 → Y(NHiPr)(NiPr2)2 + propene", "what": "Loss of an alkene from NiPr2 in tris(diisopropylamido)yttrium, in the gas", "ligands": {"NiPr2": "diisopropylamido", "NHiPr": "isopropylamido"}, "about": "Each species is calculated as one uncharged molecule in vacuum, in its lowest form found, whatever its form in a real solid, liquid or vapour. Molecules are chosen to fill series, and some have never been made.", "series": ["Loss of an alkene from NiPr2 in M(NiPr2)3, in the gas", "Loss of an alkene from X in YX3, in the gas"], "method": {"program": "The DFT code, in Gaussian basis sets, with all electrons and scalar relativity (X2C).", "structures": "Shapes, conformers and spins were searched with the learned potential OrbMol-v2. The lowest few of each spin were then relaxed in PBE0-D3(BJ), which also gave the harmonic vibrations. That used x2c-TZVPPall on C and H, and the energies' basis on other atoms.", "energies": "Single points on those structures, each with a search for lower electronic states, in x2c-TZVPPall (quadruple zeta from K on) with added diffuse functions, and with no counterpoise correction. Open shells are unrestricted, and so is a singlet where that lowers it. Each species has the spin that is lowest in ωB97M-V, which is the main method. ωB97M(2) is a double hybrid.", "thermal_terms": "An ideal gas at 1 bar, of rigid rotors with PBE0-D3(BJ)'s unscaled harmonic vibrations. The entropy of modes under about 100 cm⁻¹ is damped by Grimme's formula. Only one conformer counts, so entropies and free energies of floppy molecules are rough. All the methods share these terms, and the spin–orbit shift.", "charges_and_bond_orders": "Intrinsic charges and spin populations come from the DFT code's own form of intrinsic atomic orbitals, and bond orders are Wiberg–Mayer indices in similar orbitals.", "spin_orbit_coupling": "Its shift is that of self-consistent two-component PBE0, in a triple-zeta basis with spin–orbit core potentials on heavy atoms. A light degenerate radical has its first-order lowering instead, and a free F, Cl or Br atom has its hydride's shift plus that lowering (an atom's from the DFT code's built-in PBE atom)."}, "check_against_measurements": "This kind of step is unchecked, as the check had no such case. On 16 measured enthalpies of reductive elimination (of H2, CH4, SiH4 or a halogen, mostly from groups 13 and 14), ωB97M-V is off by a mean of 11 kJ/mol (3.7%), and passes the marks that were set beforehand.", "check_of_the_search": "Of 139 random reactions that were searched again, with 2.5 times the effort and other random starts, 0 of 263 species and 2 of 32 saddles came out over 4 kJ/mol lower. The largest fall in a barrier was 41 kJ/mol (13%). The reaction enthalpies moved by a mean of 0.1 kJ/mol (0.04%). That leaves out 1 whose repeat hadn't ended.", "products_less_reactants": {"enthalpy_at_298_K_kJ_per_mol": {"ωB97M-V": 81.2, "PBE0-D3(BJ)": 91.0, "r²SCAN-D4": 80.3, "ωB97M(2)": 82.8}, "agreement": "The 4 values agree on its sign. They span 11 kJ/mol, or 13% of ωB97M-V's.", "its_parts_kJ_per_mol": {"ωB97M-V electronic energy": 90.7, "spin–orbit shift": 0.0, "PBE0-D3(BJ) zero-point energy": -12.8, "heating to 298 K": 3.3}, "PBE0-D3(BJ)_entropy_at_298_K_J_per_mol_K": 205, "ωB97M-V_Gibbs_energy_at_1_bar_kJ_per_mol": {"298 K": 20, "500 K": -22, "700 K": -63}, "D3(BJ)_dispersion's_part_of_PBE0's_value_kJ_per_mol": 32.8}, "barrier": {"path": "One step, in the reactant's spin, in which a hydrogen moves from the alkyl group's second carbon to the ligand's donor atom, whose bond to that group breaks. No other mechanism was searched, and one may be faster.", "no_result": "In 32 tries the learned potential OrbMol-v2 found no saddle point that joins these reactants and products. That doesn't show that there is none."}, "species": [{"species": "Y(NiPr2)3", "name": "tris(diisopropylamido)yttrium", "formula": "C18H42N3Y", "spin": "singlet", "starts_relaxed": {"by the learned potential": 72, "by DFT, until clearly higher": 2}, "in_PBE0-D3(BJ)": {"bonds_to_the_centre": [{"ligand": "NiPr2", "count": 3, "distances_Å": {"Y–N": 2.187}, "bond_order": 0.8, "relaxed_force_constant_N_per_m": 195, "ligand's_intrinsic_charge_e": -0.4}], "angles_degrees": {"N–Y–N": [116, 117, 118]}, "centre's_charge_e": {"intrinsic": 1.2, "Bader": 2.11}, "dipole_moment_D": 2.58, "highest_filled_level_eV": -5.04, "orbital_gap_eV": 4.6, "zero_point_energy_kJ_per_mol": 1523.3, "entropy_at_298_K_J_per_mol_K": 795, "strongest_harmonic_infrared_bands_[cm⁻¹,km/mol]": [[1210, 232], [1220, 160], [3037, 232], [3107, 197], [3119, 253]], "atoms_Å": "Y 0.000 0.000 0.000; C -0.234 2.637 -2.219; C 0.952 2.895 -1.305; C 2.252 2.786 -2.101; N 0.904 1.983 -0.183; C 1.715 2.379 0.949; C 1.147 3.564 1.728; C 1.878 1.188 1.891; H -1.176 2.788 -1.685; H -0.225 3.299 -3.088; H -0.205 1.606 -2.591; H 0.871 3.936 -0.953; H 3.127 2.914 -1.462; H 2.304 3.544 -2.888; H 2.317 1.801 -2.574; H 2.730 2.658 0.620; H 1.000 4.428 1.079; H 0.179 3.301 2.160; H 1.817 3.867 2.537; H 2.491 1.436 2.759; H 0.907 0.864 2.296; H 2.380 0.347 1.391; C -2.814 -2.417 1.726; C -1.609 -1.560 2.113; C -0.329 -2.310 1.752; N -1.590 -0.257 1.484; C -2.574 0.673 1.991; C -2.730 1.827 1.012; C -2.229 1.209 3.380; H -2.824 -3.361 2.276; H -2.787 -2.640 0.656; H -3.750 -1.900 1.938; H -1.614 -1.462 3.212; H -0.282 -3.290 2.228; H 0.565 -1.762 2.084; H -0.277 -2.505 0.669; H -3.558 0.182 2.069; H -3.448 2.566 1.374; H -3.077 1.466 0.041; H -1.773 2.339 0.869; H -1.303 1.789 3.338; H -2.087 0.401 4.100; H -3.020 1.858 3.764; C -1.102 -1.133 -4.141; C -1.298 -1.478 -2.666; C -2.505 -0.729 -2.125; N -0.149 -1.171 -1.844; C 1.102 -1.762 -2.267; C 2.197 -1.361 -1.281; C 1.062 -3.284 -2.375; H -0.292 -1.707 -4.594; H -0.865 -0.071 -4.252; H -2.011 -1.342 -4.709; H -1.539 -2.554 -2.615; H -2.365 0.352 -2.240; H -2.664 -0.944 -1.065; H -3.416 -0.999 -2.663; H 1.416 -1.372 -3.250; H 2.012 -1.801 -0.287; H 3.173 -1.737 -1.586; H 2.299 -0.269 -1.199; H 2.037 -3.682 -2.669; H 0.333 -3.614 -3.115; H 0.784 -3.725 -1.413"}}, {"species": "Y(NHiPr)(NiPr2)2", "name": "bis(diisopropylamido)(isopropylamido)yttrium", "formula": "C15H36N3Y", "spin": "singlet", "starts_relaxed": {"by the learned potential": 56, "by DFT, until clearly higher": 2}, "in_PBE0-D3(BJ)": {"bonds_to_the_centre": [{"ligand": "NHiPr", "count": 1, "distances_Å": {"Y–N": 2.166}, "bond_order": 0.9, "relaxed_force_constant_N_per_m": 209, "ligand's_intrinsic_charge_e": -0.43}, {"ligand": "NiPr2", "count": 2, "distances_Å": {"Y–N": 2.192}, "bond_order": 0.76, "relaxed_force_constant_N_per_m": 191, "ligand's_intrinsic_charge_e": -0.41}], "angles_degrees": {"N–Y–N": [115, 118, 122]}, "centre's_charge_e": {"intrinsic": 1.24, "Bader": 2.12}, "dipole_moment_D": 1.67, "highest_filled_level_eV": -5.24, "orbital_gap_eV": 4.65, "zero_point_energy_kJ_per_mol": 1301.2, "entropy_at_298_K_J_per_mol_K": 736, "strongest_harmonic_infrared_bands_[cm⁻¹,km/mol]": [[1208, 229], [1231, 186], [2921, 139], [3108, 162], [3118, 203]], "atoms_Å": "Y 0.000 0.000 0.000; C -1.005 0.532 3.256; C -0.412 1.830 2.730; C -1.320 3.002 3.073; N -0.187 1.721 1.302; H -1.993 0.367 2.811; H -1.128 0.559 4.341; H -0.375 -0.329 3.013; H 0.541 1.991 3.265; H -2.295 2.872 2.594; H -0.892 3.943 2.716; H -1.472 3.091 4.152; H -0.043 2.650 0.919; C 2.531 -0.871 1.943; C 1.747 -2.163 1.761; C 2.675 -3.261 1.248; N 0.624 -1.902 0.893; C -0.237 -3.025 0.604; C -1.366 -2.540 -0.301; C -0.834 -3.683 1.845; H 3.348 -0.996 2.655; H 1.895 -0.061 2.313; H 2.977 -0.558 0.992; H 1.404 -2.471 2.764; H 3.522 -3.402 1.923; H 2.161 -4.220 1.161; H 3.061 -2.996 0.260; H 0.295 -3.810 0.040; H -2.038 -3.348 -0.590; H -0.985 -2.106 -1.236; H -2.001 -1.807 0.227; H -0.058 -4.095 2.491; H -1.399 -2.949 2.427; H -1.505 -4.502 1.571; C 2.618 -0.319 -1.975; C 1.547 0.250 -2.889; C 2.066 1.516 -3.566; N 0.349 0.467 -2.111; C -0.779 1.026 -2.824; C -1.208 0.204 -4.037; C -1.957 1.146 -1.862; H 3.529 -0.568 -2.522; H 2.271 -1.229 -1.475; H 2.892 0.420 -1.211; H 1.372 -0.496 -3.683; H 2.994 1.314 -4.106; H 1.349 1.920 -4.283; H 2.262 2.287 -2.815; H -0.560 2.046 -3.181; H -2.084 0.646 -4.518; H -1.457 -0.817 -3.732; H -0.415 0.145 -4.783; H -2.822 1.607 -2.339; H -1.723 1.763 -0.984; H -2.296 0.150 -1.535"}}, {"species": "propene", "name": "propene", "formula": "C3H6", "smiles": "C=CC", "spin": "singlet"}], "run_times": ["search over shapes, conformers and spins, with the learned potential OrbMol-v2, 3 runs (9 to 64 atoms): 18 to 1,759 s each on 4 vCPUs (AMD EPYC).", "PBE0-D3(BJ) relaxations and vibrations, in the DFT code, 2 runs (55 to 64 atoms): 1,431 to 2,040 s each on 32 vCPUs (AMD EPYC, Intel Xeon).", "single points in four functionals, with PBE0's charges and bond orders, in the DFT code, 2 runs (55 to 64 atoms): 368 to 565 s each on 32 vCPUs (Intel Xeon).", "PBE0-D3(BJ) relaxations and vibrations, in the DFT code (9 atoms): 12 s on 4 vCPUs (AMD EPYC).", "single points in four functionals, with PBE0's charges and bond orders, in the DFT code (9 atoms): 27 s on 4 vCPUs (AMD EPYC).", "PBE0 single points without and with spin–orbit coupling, in the DFT code (64 atoms): 69 s on 32 vCPUs (AMD EPYC).", "PBE0 single points without and with spin–orbit coupling, in the DFT code (55 atoms): 65 s on 16 vCPUs (AMD EPYC).", "PBE0 single points without and with spin–orbit coupling, in the DFT code (9 atoms): 4 s on 4 vCPUs (AMD EPYC).", "search for the saddle point, with the learned potential OrbMol-v2 (64 atoms): 5,936 s on 4 vCPUs (AMD EPYC)."]}